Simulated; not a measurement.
{"formula": "Rb2MnBr6", "space_group": "Fm-3m", "property": "band gap", "method": {"name": "HSE06, without phonons or spin–orbit coupling", "program": "dft", "known_error": "In our tests on 44 magnetic insulators of 3d metals, HSE06 missed the measured gap, mostly an edge of absorption, by 0.7 eV on average, and was usually too wide."}, "notes": ["Whether the gap is direct is judged in the zone of the magnetic cell, which is twice as large as the crystal's primitive cell and folds its bands.", "HSE06 can hold up moments and open a false gap in a compound that is really a metal, as many with one d electron or a mixed valence are.", "The remaining notes are on the crystal's structure and ground state.", "r²SCAN+U+rVV10 can choose the wrong magnetic order, or give one to a crystal that really has none."], "values": {"band_gap_eV": 1.11, "gap_type": "indirect, but nearly direct", "least_direct_gap_eV": 1.14, "sizes_of_the_largest_moments_within_atomic_spheres_μB": {"Mn": 3.56}}, "structure": {"cell": {"a": 10.295}, "sites": [["Rb", "8c", 0.25, 0.25, 0.25], ["Mn", "4a", 0, 0, 0], ["Br", "24e", 0.2408, 0, 0]], "relaxed_in": "r²SCAN+U+rVV10 (U = 1.7 eV on Mn)", "starting_structure": "a calculated one from the Alexandria database"}, "ground_state": {"method": "r²SCAN+U+rVV10", "program": "dft", "energy_above_hull_meV_per_atom": 25, "band_gap_eV": 0.43, "magnetic_order": "antiferromagnetic"}, "run_times": {"this_property": ["HSE06 single point with band energies (18 atoms, 16 k-points, bands at 2 k-points, spin-polarised): 46 s on 16 vCPUs (Intel Xeon)."]}}